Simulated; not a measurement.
{"material": "amorphous SiO₂/largely crystalline HfO₂ with an oxide layer of 50% V and 50% W", "family": "dipole layers between amorphous silica and largely crystalline hafnia", "design": {"dopant": "V", "codopant": "W", "share": 50}, "added_cations_1e14_per_cm2": {"V": 3.63, "W": 3.63}, "method": "Learned potentials made this structure. NEP89 quenched the two films, and PET-MAD relaxed them, and then, with every mass set to 25 u, melted the middle of the stack at 5000 K, held it at 3200 K for 4.5 ps, cooled it to 1400 K in 9 ps and then to 100 K, and relaxed it. r²SCAN at 500 eV (PAW, Γ point, dipole correction) then relaxed it for up to 12 steps, towards 0.12 eV/Å. Atoms tagged 0 stayed where the potentials put them, and those tagged 2 moved as one body. The undoped stacks' and crystalline oxides' values were calculated beforehand in the DFT code, with the same PAW files. A threshold shift is the vacuum step of a blank, which is the same stack with a layer of HfO₂, less this stack's. Each film's order is measured by the strongest Bragg peak of its outermost 12 cations, which is 1 in a perfect crystal. With only that many atoms, even a glass has a sizeable peak by chance. They are mostly atoms that are held during the melt, so either film can be less ordered nearer the layer. A cell counts only if a chain of bonds to oxygen joins the silica to the hafnia. By our own rule, a bond is within 1.25 times the sum of two covalent radii, or 3.1 Å for Ag, Cd, Hg, Tl, Pb, Bi and Po. This test wasn't applied to the blank's cells, or to those of the check against measurements.", "check_against_measurements": "This method missed its check: for six elements, differences between mean shifts were 0.32 V off, where 0.25 was allowed and predicting no change gives 0.44. That supports a large change's direction, and not its size. The other quantities are unchecked. No measured shift was compared for V. No measured shift was compared for W.", "limits": "There is no silicon channel, gate metal or fixed charge, and the layer was put at the interface by hand. The potentials have no explicit long-range electrostatics. PET-MAD's energies favour large dipoles more than r²SCAN's do, so it probably exaggerates differences between layers. The slab's free faces can set its gap. The melt's height is fixed by an assumed volume for each oxide, which the added thickness mostly repeats.", "zero_of_the_shifts": "The blank only adds HfO₂ to HfO₂, which should shift nothing, yet its vacuum step lies 0.26 ± 0.05 V from that of the stack with no layer, for an unknown cause. So the zero of these shifts is unsure by about that much, and those from the blank were mostly more negative than the measured ones. This layer's mean shift is negative from the blank and positive from the stack with no layer, so the calculation doesn't show which way it moves a threshold.", "threshold_shift_of_all_cells_V": {"mean": -0.227, "standard_error": 0.069, "cells": 107, "mean_from_the_stack_with_no_layer": 0.031}, "r2SCAN": {"vacuum_step_hafnia_less_silica_eV": -1.825, "slab_gap_eV": 2.522, "highest_filled_state_shares": {"O": 0.94, "Si": 0.0, "Hf": 0.05, "V": 0.0, "W": 0.0}, "lowest_empty_state_shares": {"O": 0.26, "Si": 0.01, "Hf": 0.01, "V": 0.7, "W": 0.03}, "threshold_shift_V": 0.048, "largest_force_left_eV_per_angstrom": 0.246, "dopants": {"V": {"effective_coordination_number": 3.6, "oxygen_bond_angstrom": 1.713, "share_of_its_oxygens_on_Si": 0.27, "share_of_its_oxygens_on_Hf": 0.2}, "W": {"effective_coordination_number": 4.39, "oxygen_bond_angstrom": 1.831, "share_of_its_oxygens_on_Si": 0.05, "share_of_its_oxygens_on_Hf": 0.7}}, "strongest_Bragg_peak_of_the_outermost": {"Hf": 1.0, "Si": 0.63}, "fewest_bonds_to_cut_to_part_the_films": 6, "Si_O_Si_bridges": 44, "oxygens_on_one_Si": 8, "O_O_bonds": 0}, "structure_from_the_learned_potentials": {"cell_angstrom": [10.5, 10.5, 31.0], "elements": "O O Si O Si Si Si O O O O Si O O O O O O O Si O Si O Si O Si Si O O Si O Si O O O O O Si O O Si O Si Si O O Si O O O O Si Si O O O Si O Si O O O O O O O O Si O Si Si O O O O O Hf O O Hf Hf Hf O O Hf O O O O O Hf O O Hf Hf Hf Hf O O O O O Hf O Hf O O O Hf O O O O O O O Hf Hf Hf Hf Hf O Hf Hf O O O O O O Hf O O Hf O O O Hf O O Hf O O O O O O O O O V O W O O O V O W O O O V W V W O O O O O O O O", "tags": "101011100100100101101010100100100100001110111010000001001110011101100010112121111111211222211212121111211221211222221111112121111111211112211111111111111111111111111111111111", "positions_angstrom": [[2.671, 1.444, 12.761], [4.858, 1.587, 7.831], [4.933, 6.768, 9.735], [4.294, 5.002, 6.909], [0.402, 3.906, 11.509], [3.093, 2.408, 11.552], [7.896, 8.749, 13.94], [9.667, 4.363, 6.313], [8.791, 8.791, 8.457], [1.754, 3.17, 11.119], [9.619, 6.216, 7.977], [8.195, 3.984, 6.934], [3.993, 5.916, 10.761], [8.882, 0.385, 5.362], [7.023, 5.058, 6.578], [5.69, 1.516, 13.052], [2.601, 3.229, 6.097], [4.927, 3.169, 18.808], [7.221, 2.758, 10.825], [2.325, 1.642, 6.198], [1.764, 4.886, 14.844], [7.65, 1.052, 6.208], [2.045, 0.302, 15.048], [9.894, 7.629, 8.713], [6.08, 5.36, 12.17], [5.708, 5.776, 7.166], [1.197, 8.036, 6.437], [10.491, 7.217, 12.86], [0.794, 8.129, 8.035], [0.125, 5.529, 6.883], [6.046, 7.513, 10.694], [8.999, 10.402, 8.462], [2.305, 1.253, 7.801], [4.06, 9.927, 13.469], [0.942, 1.291, 5.456], [7.701, 0.554, 7.76], [5.988, 5.991, 8.753], [3.509, 1.893, 8.708], [7.285, 7.607, 12.99], [8.445, 6.112, 11.322], [4.455, 5.15, 12.142], [0.524, 9.231, 5.585], [6.972, 6.659, 11.759], [2.529, 0.033, 13.543], [0.509, 5.442, 11.05], [8.339, 3.732, 8.531], [0.256, 8.657, 13.583], [3.242, 3.494, 8.718], [4.696, 9.592, 7.274], [5.389, 7.23, 6.504], [7.774, 2.646, 6.155], [4.857, 0.524, 6.573], [4.173, 8.086, 7.182], [9.733, 3.241, 10.673], [3.883, 7.493, 8.675], [3.593, 0.827, 5.589], [8.533, 2.635, 9.82], [9.303, 9.393, 13.431], [9.998, 6.622, 11.445], [1.544, 5.079, 7.543], [6.196, 0.616, 5.674], [6.045, 8.826, 16.913], [3.599, 1.507, 10.275], [10.148, 7.724, 10.289], [0.556, 6.672, 5.816], [8.996, 1.028, 9.686], [1.446, 9.515, 12.858], [10.387, 0.167, 5.942], [2.803, 8.039, 6.321], [2.924, 4.26, 7.312], [5.404, 0.187, 13.956], [10.269, 0.291, 7.552], [5.116, 2.768, 22.378], [8.592, 1.044, 22.831], [6.169, 4.499, 23.814], [3.11, 0.981, 20.967], [1.894, 6.246, 24.791], [5.079, 6.272, 22.353], [7.031, 3.168, 16.876], [1.714, 6.049, 21.063], [6.723, 6.342, 18.937], [9.02, 0.86, 20.771], [9.989, 4.462, 18.906], [8.57, 7.934, 22.824], [9.579, 0.997, 24.569], [3.393, 3.944, 16.587], [2.683, 9.713, 22.875], [6.167, 0.999, 23.821], [8.365, 2.747, 24.916], [3.224, 7.997, 24.752], [7.057, 6.252, 23.196], [4.805, 6.523, 18.618], [2.049, 6.006, 19.008], [1.894, 9.743, 24.794], [4.098, 8.001, 22.88], [7.058, 2.748, 23.196], [1.357, 9.704, 16.55], [8.363, 6.241, 24.911], [7.659, 6.224, 21.162], [10.334, 9.426, 20.94], [6.659, 8.071, 19.958], [9.696, 2.526, 15.03], [9.581, 4.498, 24.556], [3.362, 9.093, 16.759], [1.932, 2.761, 20.964], [3.22, 0.995, 24.742], [0.143, 2.739, 23.853], [4.412, 9.373, 18.997], [7.058, 9.749, 23.199], [8.538, 4.548, 22.849], [2.618, 6.35, 22.917], [8.363, 9.743, 24.922], [0.142, 6.245, 23.855], [0.141, 9.743, 23.864], [6.167, 7.999, 23.823], [0.854, 4.492, 25.629], [4.183, 4.508, 22.91], [4.114, 0.999, 22.852], [6.091, 9.956, 20.011], [9.048, 4.735, 20.829], [3.278, 7.694, 18.423], [0.526, 1.312, 20.671], [9.579, 7.997, 24.565], [8.798, 8.06, 20.612], [3.222, 4.499, 24.741], [3.136, 4.505, 21.142], [9.882, 8.998, 17.247], [5.152, 9.726, 22.047], [2.768, 7.932, 20.802], [0.453, 6.226, 17.039], [9.132, 7.096, 16.721], [1.723, 9.253, 18.703], [0.854, 0.997, 25.638], [6.911, 2.579, 19.101], [10.283, 6.594, 20.864], [0.712, 3.64, 16.602], [7.35, 4.498, 19.414], [1.893, 2.744, 24.789], [0.853, 7.992, 25.636], [7.748, 9.747, 21.384], [1.754, 9.843, 20.613], [2.066, 3.31, 18.91], [3.489, 1.269, 17.528], [2.65, 2.668, 22.92], [7.348, 5.92, 16.925], [8.343, 1.514, 12.85], [0.306, 0.836, 17.176], [4.161, 3.556, 11.989], [7.282, 3.657, 14.01], [6.738, 9.844, 13.952], [3.54, 2.883, 17.905], [8.172, 8.027, 15.332], [0.92, 4.747, 17.968], [8.382, 9.906, 19.188], [0.66, 8.408, 15.135], [6.582, 1.32, 20.628], [7.133, 2.457, 12.607], [8.079, 0.423, 16.274], [7.071, 4.451, 15.685], [5.1, 0.571, 15.528], [8.668, 7.126, 18.7], [8.367, 2.838, 21.042], [10.361, 3.932, 14.857], [9.14, 0.222, 17.58], [3.308, 5.33, 15.238], [4.951, 10.123, 17.117], [9.069, 5.086, 15.367], [3.165, 6.589, 16.302], [3.831, 5.734, 13.516], [8.76, 1.744, 18.731], [0.572, 4.231, 21.31], [0.068, 3.933, 13.1], [5.403, 4.918, 15.43], [6.036, 0.678, 18.244]]}, "structure_after_r2SCAN": {"cell_angstrom": [10.5, 10.5, 31.0], "elements": "O O Si O Si Si Si O O O O Si O O O O O O O Si O Si O Si O Si Si O O Si O Si O O O O O Si O O Si O Si Si O O Si O O O O Si Si O O O Si O Si O O O O O O O O Si O Si Si O O O O O Hf O O Hf Hf Hf O O Hf O O O O O Hf O O Hf Hf Hf Hf O O O O O Hf O Hf O O O Hf O O O O O O O Hf Hf Hf Hf Hf O Hf Hf O O O O O O Hf O O Hf O O O Hf O O Hf O O O O O O O O O V O W O O O V O W O O O V W V W O O O O O O O O", "tags": "101011100100100101101010100100100100001110111010000001001110011101100010112121111111211222211212121111211221211222221111112121111111211112211111111111111111111111111111111111", "positions_angstrom": [[2.782, 1.33, 12.783], [4.858, 1.587, 7.831], [4.937, 6.755, 9.733], [4.294, 5.002, 6.909], [0.453, 3.935, 11.397], [3.156, 2.329, 11.585], [8.042, 8.619, 13.911], [9.667, 4.363, 6.313], [8.791, 8.791, 8.457], [1.861, 3.221, 11.321], [9.619, 6.216, 7.977], [8.195, 3.984, 6.934], [4.046, 5.826, 10.735], [8.882, 0.385, 5.362], [7.023, 5.058, 6.578], [5.857, 1.438, 13.143], [2.601, 3.229, 6.097], [5.004, 2.841, 18.429], [7.376, 2.768, 10.865], [2.325, 1.642, 6.198], [1.931, 4.121, 14.393], [7.65, 1.052, 6.208], [2.313, 0.012, 15.05], [9.894, 7.629, 8.713], [6.18, 5.28, 12.111], [5.708, 5.776, 7.166], [1.197, 8.036, 6.437], [10.609, 7.094, 12.793], [0.794, 8.129, 8.035], [0.125, 5.529, 6.883], [6.058, 7.477, 10.707], [8.999, 10.402, 8.462], [2.305, 1.253, 7.801], [4.237, 9.802, 13.32], [0.942, 1.291, 5.456], [7.701, 0.554, 7.76], [5.988, 5.991, 8.753], [3.509, 1.893, 8.708], [7.4, 7.505, 12.948], [8.51, 6.064, 11.224], [4.575, 5.004, 12.049], [0.524, 9.231, 5.585], [7.044, 6.598, 11.699], [2.697, -0.127, 13.495], [0.572, 5.441, 10.846], [8.339, 3.732, 8.531], [0.406, 8.513, 13.545], [3.242, 3.494, 8.718], [4.696, 9.592, 7.274], [5.389, 7.23, 6.504], [7.774, 2.646, 6.155], [4.857, 0.524, 6.573], [4.173, 8.086, 7.182], [9.955, 3.152, 10.45], [3.883, 7.493, 8.675], [3.593, 0.827, 5.589], [8.615, 2.618, 9.78], [9.455, 9.259, 13.428], [10.064, 6.58, 11.365], [1.544, 5.079, 7.543], [6.196, 0.616, 5.674], [6.162, 8.503, 16.835], [3.55, 1.456, 10.259], [10.158, 7.759, 10.287], [0.556, 6.672, 5.816], [8.99, 0.992, 9.695], [1.59, 9.38, 12.818], [10.387, 0.167, 5.942], [2.803, 8.039, 6.321], [2.924, 4.26, 7.312], [5.548, 0.04, 13.924], [10.269, 0.291, 7.552], [5.347, 2.608, 22.294], [8.796, 0.772, 22.798], [6.392, 4.347, 23.752], [3.323, 0.852, 20.902], [2.117, 6.094, 24.729], [5.29, 6.12, 22.298], [7.286, 2.923, 16.681], [1.822, 5.844, 21.106], [6.867, 6.105, 18.95], [9.174, 0.727, 20.719], [10.11, 4.307, 18.824], [8.767, 7.766, 22.749], [9.802, 0.845, 24.507], [3.631, 3.074, 16.06], [2.882, 9.57, 22.81], [6.39, 0.847, 23.76], [8.588, 2.595, 24.854], [3.447, 7.845, 24.691], [7.28, 6.099, 23.134], [4.951, 6.345, 18.632], [2.18, 5.848, 19.079], [2.118, 9.591, 24.733], [4.321, 7.848, 22.817], [7.281, 2.596, 23.135], [1.558, 9.466, 16.546], [8.586, 6.089, 24.85], [7.792, 6.001, 21.047], [10.469, 9.287, 20.914], [6.838, 7.898, 19.897], [10.238, 2.3, 14.745], [9.804, 4.345, 24.494], [3.476, 8.6, 16.826], [2.19, 2.612, 20.827], [3.443, 0.843, 24.68], [0.366, 2.587, 23.791], [4.603, 9.186, 19.014], [7.281, 9.597, 23.138], [8.783, 4.524, 22.808], [2.844, 6.183, 22.873], [8.586, 9.591, 24.86], [0.365, 6.092, 23.794], [0.364, 9.591, 23.802], [6.39, 7.847, 23.761], [1.078, 4.34, 25.567], [4.403, 4.348, 22.849], [4.325, 0.86, 22.797], [6.312, 9.794, 19.931], [9.204, 4.505, 20.756], [3.412, 7.537, 18.71], [0.732, 1.161, 20.604], [9.803, 7.845, 24.503], [8.971, 7.889, 20.536], [3.445, 4.347, 24.679], [3.335, 4.348, 21.083], [10.032, 8.83, 17.185], [5.364, 9.594, 21.989], [2.975, 7.768, 20.807], [0.605, 6.22, 17.096], [9.237, 6.898, 16.665], [1.866, 9.109, 18.767], [1.077, 0.845, 25.576], [6.978, 2.331, 18.748], [10.415, 6.411, 20.839], [0.859, 3.666, 16.524], [7.446, 4.169, 19.37], [2.116, 2.592, 24.727], [1.076, 7.839, 25.574], [7.914, 9.591, 21.303], [1.877, 9.756, 20.64], [2.275, 3.157, 18.716], [3.47, 0.776, 17.561], [2.861, 2.516, 22.844], [7.439, 5.709, 16.897], [8.51, 1.352, 12.77], [0.528, 0.651, 17.126], [4.339, 3.402, 11.911], [7.586, 3.562, 13.906], [6.905, 9.735, 13.937], [3.571, 2.441, 17.625], [8.291, 7.858, 15.29], [1.061, 4.687, 17.924], [8.564, 9.741, 19.108], [0.824, 8.233, 15.085], [6.89, 1.202, 20.401], [7.312, 2.329, 12.6], [8.298, 0.317, 16.212], [7.271, 4.299, 15.594], [5.153, 0.255, 15.515], [8.788, 6.919, 18.647], [8.639, 2.669, 21.309], [10.598, 3.817, 14.637], [9.352, 0.069, 17.523], [3.452, 4.674, 14.994], [5.035, 9.759, 17.069], [9.253, 4.928, 15.386], [3.097, 5.715, 16.168], [3.928, 5.502, 13.454], [8.942, 1.609, 18.677], [0.771, 4.037, 21.216], [-0.154, 4.086, 12.902], [5.563, 4.615, 15.319], [6.168, 0.382, 18.093]]}, "notes_on_the_results": {"note": "This is one small cell. Its step scatters from cell to cell by 0.6 to 1.2 V, depending on the layer, so only the mean of many is a prediction. A state's shares are as the DFT code divides it among the atoms, and another division would give other shares. In 26 of the 107 cells in the mean, cutting 3 bonds or fewer would part the two films. The other 81 have a mean shift of −0.27 ± 0.08 V."}, "run_times": ["melt and quench of 2 cells with the learned potential PET-MAD, 64 runs (174 atoms): 2,150 to 5,982 s each on 4 vCPUs (AMD EPYC, Intel Xeon).", "r²SCAN relaxation, 128 runs (174 atoms): 134 to 1,128 s each on 16 vCPUs (AMD EPYC, Intel Xeon).", "HSE06 single point (174 atoms): 727 s on 16 vCPUs (AMD EPYC)."]}